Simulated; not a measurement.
{"formula": "Ba4CaLa3Te8", "space_group": "R-3m", "property": "orbital make-up of the electronic states", "method": {"name": "r²SCAN+rVV10, with Löwdin's projections of the states", "program": "our DFT code", "known_error": "In our tests on 61 crystals, our DFT code and VASP agreed within 0.05 eV on a centre and 1 point on a share nine times in ten, but another choice of orbitals often changes a share by 10 to 60% of itself, and typically moves a centre by 0.1 eV, or by 0.3 for an early metal's d and 0.7 for a metal's p."}, "notes": ["Our DFT code projects the states on free atoms' orbitals, made orthogonal by Löwdin's method, and our own script averages over energy, so counts and shares are approximate.", "A shell's centre is the mean energy of the middle 80% of its filled states, over all its element's atoms, and its marks are the means around their 10% and 90% points. Its count includes its share of the bonds, so a formally empty shell has one too.", "Energies are from the Fermi level, and states are counted down to −12 eV, or −17 for Ba 5p, La 5d, Te 5s and Te 5p. A shell may have gaps between its marks, so its centre is a mean and needn't be a level. Weight in a distant band can pull a mark far out, and the centre too.", "Densities of states are of both spins, and are converged to about 5%, except beside narrow peaks and in dips. Those at the Fermi level are averaged over about 0.1 eV, so beside a steep edge they take in its tail.", "The rest of the states lies in shells that aren't named, such as most elements' outer s, or in no orbital, as between the atoms. Most metals' empty p shells aren't projected on, so their neighbours' counts and shares take in part of that weight.", "The empty d shells of Ba and Ca are projected on for the shares, and not for the counts.", "The d shells of Ba, Ca and La are wide enough to take in part of the neighbours' states, so their weight in the filled states and at the Fermi level can be too high.", "The f shell of La is empty in the free atom, so its count is mixed in from other states, and its weight in the filled states and at the Fermi level depends much on the projection.", "These states are calculated without spin–orbit coupling, which would split Ba 5p and Te 5p."], "values": {"filled_shells": {"Ba 5p": {"electrons_per_atom": 6.0, "centre_eV": -14.64, "lower_mark_eV": -14.9, "upper_mark_eV": -13.9}, "La 5d": {"electrons_per_atom": 2.1, "centre_eV": null, "lower_mark_eV": null, "upper_mark_eV": -0.2}, "La 4f": {"electrons_per_atom": 0.2, "centre_eV": -2.62, "lower_mark_eV": -4.6, "upper_mark_eV": -0.1}, "Te 5s": {"electrons_per_atom": 1.7, "centre_eV": -11.89, "lower_mark_eV": -12.6, "upper_mark_eV": -11.7}, "Te 5p": {"electrons_per_atom": 5.0, "centre_eV": -3.6, "lower_mark_eV": -4.5, "upper_mark_eV": -2.9}}, "states_at_the_fermi_level_per_eV_per_atom": 0.42, "mean_states_per_eV_per_atom_in_ranges_from_the_fermi_level": {"−1.5 to 0 eV": 0.12, "−0.3 to 0 eV": 0.33, "0 to 0.3 eV": 0.47, "0 to 1.5 eV": 2.1}, "shares_at_the_fermi_level_percent": {"La 5d": 46, "Ba 5d": 32, "La 4f": 7, "Te 5p": 6, "Ca 3d": 3, "the rest": 6}, "states_at_the_fermi_level_per_eV_per_atom_of_its_element": {"Ba 5d": 0.53, "Ca 3d": 0.23, "La 5d": 1.05, "La 4f": 0.16, "Te 5s": 0.002, "Te 5p": 0.051}}, "structure": {"cell": {"a": 9.402, "c": 23.531}, "sites": [["Ba", "3a", 0, 0, 0], ["Ba", "9e", 0.5, 0, 0], ["Ca", "3b", 0, 0, 0.5], ["La", "9d", 0.5, 0, 0.5], ["Te", "6c", 0, 0, 0.2435], ["Te", "18h", 0.165, 0.835, 0.5758]], "relaxed_in": "r²SCAN+rVV10", "starting_structure": "a calculated one from the Alexandria database"}, "ground_state": {"method": "r²SCAN+rVV10", "program": "our DFT code", "energy_above_hull_meV_per_atom": 31, "magnetic_order": "none"}, "notes_on_the_results": {"notes": ["Part of La 5d lies far down, among the s bands, which pull its lower mark down to −8.9 eV, and can pull its centre too, which comes out at −3.27 eV, so neither is given as a value.", "Within 1.5 eV of the Fermi level the density of states, per eV and atom and averaged over about 0.1 eV, is highest (7.19) at +1.15 eV. It stays above half of that from +0.98 to +1.28 eV. Unaveraged, it is under 0.002, as in a gap or a very light band, from about −2.36 to −0.86 eV."]}, "run_times": {"this_property": ["Our DFT code, r²SCAN+rVV10 single point with density of states, 2 runs (16 atoms, 5×5×5 k-mesh, 9×9×9 k-mesh for the density of states): 1.7 to 1.9 min each on 16 vCPUs (Intel Xeon).", "Of these, the runs added for the analysis of the shells (methods run: r²SCAN+rVV10) used 30 vCPU-minutes.", "Of these, the runs added for the analysis of the Fermi level (methods run: r²SCAN+rVV10) used 27 vCPU-minutes.", "A calculation may also rest on runs that weren't added for it."]}}